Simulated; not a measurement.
{"formula": "TmMgIn", "space_group": "P-62m", "property": "electron–phonon coupling and superconductivity", "method": {"name": "Harmonic phonons and their coupling to the electrons by linear response in r²SCAN, without spin–orbit coupling, and then the isotropic Eliashberg equations, with an assumed μ* of 0.13, the conventional value (arXiv:cond-mat/9604124), which we take at the phonons' root mean square energy", "program": "our DFT code", "known_error": "In our tests on 39 superconductors it gave 0.3 to 5.5 times the measured transition temperature, and typically 1.3 times, on 20 its λ was typically 1.5 times the value inferred from experiment, and a few metals that hardly superconduct, or don't, got transitions of up to 12 K, but no crystal in those tests has 4f moments."}, "notes": ["The mesh of phonons stands for a supercell 14 Å wide. The electrons' smearing of 0.4 eV, with which the phonons were calculated, can hide a weak charge-density wave. For the sums over the Fermi surface, the phonons and their coupling were interpolated onto a much denser mesh.", "The 4f moments of Tm, which would break the pairs and could remove any transition, are left out.", "A transition temperature of zero means that none was found down to 0.1 K.", "The remaining notes are on the crystal's structure and ground state.", "Tm is calculated as trivalent, with its 4f electrons held in the core, so their moment and levels are left out. Its PAW file is pslibrary's, regenerated with an added f projector that was set by agreement with VASP."], "caution": "Some of these results are doubtful; see the notes after them.", "values": {"electron_phonon_coupling_lambda": 0.09, "lambda_by_the_element_that_moves": {"Tm": 0.04, "Mg": 0.01, "In": 0.04}, "three_lowest_branches_share_of_lambda_percent": 23, "most_strongly_coupled_share_of_the_zone_that_gives_half_of_lambda_percent": 19, "superconducting_temperature_without_4f_moments_K": 0.0, "superconducting_temperature_at_other_mu_star_without_4f_moments_K": {"0.10": 0, "0.16": 0}, "superconducting_temperature_anisotropic_without_4f_moments_K": 0.0, "sommerfeld_coefficient_with_phonon_enhancement_mJ_per_K2_per_mol_of_formula_units": 0.99, "states_of_both_spins_at_fermi_level_per_eV_per_atom": 0.13, "plasma_energy_eV": 2.1, "root_mean_square_fermi_speed_1e6_m_per_s": 0.56, "coupling_weighted_logarithmic_mean_phonon_energy_meV": 11, "coupling_weighted_root_mean_square_phonon_energy_meV": 14, "lambda_times_mean_square_phonon_energy_meV2": 20, "phonon_energy_below_which_half_of_lambda_lies_meV": 12, "highest_phonon_energy_meV": 37}, "structure": {"cell": {"a": 7.422, "c": 4.621}, "sites": [["Tm", "3f", 0.4362, 0, 0], ["Mg", "3g", 0.7585, 0, 0.5], ["In", "1a", 0, 0, 0], ["In", "2d", "1/3", "2/3", 0.5]], "relaxed_in": "r²SCAN", "starting_structure": "a calculated one from the Materials Project"}, "ground_state": {"method": "r²SCAN", "program": "our DFT code", "energy_above_hull_meV_per_atom": 0, "magnetic_order_without_4f_moments": "none"}, "notes_on_the_results": {"notes": ["With an eighth of the points on the mesh for the Fermi surface, λ comes out 1% lower. The full mesh's density of states is within 3% of the converged one. The phonons' own mesh wasn't refined. At q = (0, 0, 0.5) and q = (0.5, 0, 0.5) in the reciprocal axes of the cell that is given, where a distortion would double the primitive cell, the phonons are merely interpolated, so an instability there could be missed."]}, "run_times": {"this_property": ["Our DFT code, r²SCAN single point, 2 runs (9 atoms): 10 s (45 k-points) and 17 s (539 k-points) on 4 vCPUs (AMD EPYC).", "Our DFT code, r²SCAN relaxation (9 atoms, 200 k-points, 2 steps): 12 s on 4 vCPUs (AMD EPYC).", "Our DFT code, r²SCAN DFPT electron–phonon coupling with its ground state, Boltzmann resistivity and Eliashberg equations (9 atoms, 96 k-points, 12-point q-mesh, 2,592-point fine k- and q-mesh): 30 min on 16 vCPUs (AMD EPYC).", "Together these used 7.9 vCPU-hours."]}}